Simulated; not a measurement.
{"formula": "Ba2Sb2O2Se3", "space_group": "C2/m", "property": "surface energy and band edges", "of": {"face": "(2 0 -1)", "termination": "Se, with Sb at 1.36 Å beneath it as cut"}, "method": {"name": "r²SCAN+rVV10 on a slab, with HSE06 for the band edges that are marked so", "program": "dft", "known_error": "In our tests on ten faces, ionisation energies were on average 0.4 eV off in HSE06 and 0.8 in r²SCAN, and up to 1.1 and 1.7 too low (MgO), and seven faces' affinities 0.3 and 0.4 eV off on average, and up to 0.9 and 1.2; the surface energy is untested."}, "notes": ["The cut breaks 11.8 Ba–Se (3.47 Å) bonds per nm², for the two new faces together.", "The slab is bare and stoichiometric. A learned potential (PET-OMat) chose its cut and starting positions, from which r²SCAN+rVV10 relaxed it, with its middle held. A reconstruction may have been missed.", "The values leave out spin–orbit coupling.", "The remaining notes are on the crystal's structure and ground state.", "Without spin–orbit coupling, a narrow gap in r²SCAN+rVV10 of a compound of Sb, Te, Hg or Tl can be too wide as well as too narrow."], "values": {"surface_energy_J_per_m2": 0.41, "ionisation_energy_eV": 4.51, "electron_affinity_eV": 3.34, "ionisation_energy_hse06_eV": 4.64, "electron_affinity_hse06_eV": 3.19, "gap_at_face_eV": 1.17, "tensile_surface_stress_averaged_over_directions_N_per_m": 0.0, "outer_atoms_move_out_from_slab_middle_A": {"Se": -0.07}}, "structure": {"cell": {"a": 13.799, "b": 4.124, "c": 9.844, "beta": 124.41}, "sites": [["Ba", "4i", 0.0937, 0, 0.3903], ["Sb", "4i", 0.3129, 0, 0.8584], ["O", "4i", 0.3152, 0, 0.662], ["Se", "2a", 0, 0, 0], ["Se", "4i", 0.3586, 0, 0.2843]], "relaxed_in": "r²SCAN+rVV10", "starting_structure": "a guess, made by putting other elements into another crystal's structure, and relaxing or resizing it with learned potentials", "slab": {"atoms": 27, "thickness_A": 20.4, "surface_cell": {"a": 4.12, "b": 8.48, "gamma": 75.9}}}, "ground_state": {"method": "r²SCAN+rVV10", "program": "dft", "energy_above_hull_meV_per_atom": 0, "magnetic_order": "none"}, "run_times": {"this_property": ["The learned potential PET-OMat, first guess at the structure, which DFT may not use (9 atoms): 19 s on 4 vCPUs (Intel Xeon).", "The learned potential PET-OMat, screening and relaxations of candidate slabs, 3 runs (at most 128 atoms): from 39 s (1 face) to 4.6 min (14 faces) on 16 vCPUs (AMD EPYC), summing to 6.0 min.", "r²SCAN+rVV10 relaxation in a fixed cell, 6 runs (cell with vacuum): from 15 s (18 atoms, 8 k-points, 7 steps) to 59 s (54 atoms, 6 k-points, 7 steps) on 16 vCPUs (AMD EPYC), summing to 3.3 min.", "r²SCAN+rVV10 single point, 9 runs: from 11 s (18 atoms, 3×3×3 k-mesh) to 37 s (54 atoms, 9 k-points, cell with vacuum) on 16 vCPUs (AMD EPYC), summing to 3.2 min.", "r²SCAN+rVV10 single point, 3 runs: from 13 s (9 atoms, 60 k-points) to 20 s (18 atoms, 6 k-points, cell with vacuum) on 4 vCPUs (AMD EPYC), summing to 48 s.", "r²SCAN+rVV10 single point with band energies, 3 runs (cell with vacuum): from 52 s (27 atoms, 15 k-points, bands at 35 k-points) to 2.0 min (54 atoms, 9 k-points, bands at 20 k-points) on 16 vCPUs (AMD EPYC), summing to 4.4 min.", "r²SCAN+rVV10 single point with band energies, 2 runs (9 atoms, bands at 1 k-point): 10 s (36 k-points) and 13 s (81 k-points) on 4 vCPUs (AMD EPYC).", "HSE06 single point with band energies (9 atoms, 81 k-points, bands at 5 k-points): 28 s on 16 vCPUs (AMD EPYC).", "HSE06 single point, 3 runs (cell with vacuum): from 32 s (18 atoms, 6 k-points) to 66 s (36 atoms, 4 k-points) on 16 vCPUs (AMD EPYC), summing to 2.6 min.", "Together these used 5.4 vCPU-hours.", "These runs were for 3 cuts of its faces together."]}}